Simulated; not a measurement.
{"formula": "Tl2UOs3O12", "space_group": "R-3m", "property": "magnetic ordering temperature, exchange couplings and magnons", "method": {"name": "r²SCAN linear response, with a classical Monte Carlo", "program": "The DFT code and UppASD 6.0.2"}, "notes": ["These values belong to the calculated collinear order, which may well not be the real one, and another order would have others.", "The spins are turned slightly, with all the electrons free to relax, and the energy is mapped on E = −Σ J e·e over pairs of unit vectors, so a positive J favours parallel spins.", "The model leaves out anisotropy, which can hold a collinear order against a small gain.", "The Curie–Weiss temperature is much rougher than an ordering temperature, and can have the wrong sign where couplings compete.", "A coupling's neighbours are the number of such pairs that an atom of its first site has, on average.", "The values leave out spin–orbit coupling.", "The remaining notes are on the crystal's structure and ground state.", "Without a U, r²SCAN can turn an insulating oxide or halide with moments into a metal.", "The magnetic orders were compared without spin–orbit coupling, which is strong on Os, and can change which is lowest.", "r²SCAN can give a metal moments that are too large, or that the real one lacks, and can choose the wrong order."], "caution": "Some of these results are doubtful; see the notes after them.", "values": {"curie_temperature_K": null, "mean_field_temperature_K": null, "curie_weiss_temperature_K": -541, "model_keeps_the_order": false, "magnon_bandwidth_meV": null, "mean_spins_with_what_they_induce_μB": {"Os": 1.22}, "chief_couplings": [{"pair": "Os–Os", "distance_Å": 3.59, "neighbours": 4, "spins": "67% opposed", "J_meV": -32.4}, {"pair": "Os–Os", "distance_Å": 6.22, "neighbours": 4, "spins": "67% opposed", "J_meV": -6.4}, {"pair": "Os–Os", "distance_Å": 7.19, "neighbours": 6, "spins": "parallel", "J_meV": {"from": -5.7, "to": 6.8}}, {"pair": "Os–Os", "distance_Å": 7.47, "neighbours": 3.33, "spins": "parallel", "J_meV": 1.6}, {"pair": "Os–Os", "distance_Å": 7.47, "neighbours": 2.67, "spins": "parallel", "J_meV": 0.4}, {"pair": "Os–Os", "distance_Å": 9.51, "neighbours": 2.67, "spins": "opposed", "J_meV": 1.5}, {"pair": "Os–Os", "distance_Å": 9.51, "neighbours": 5.33, "spins": "half opposed", "J_meV": -0.9}, {"pair": "Os–Os", "distance_Å": 17.97, "neighbours": 1.33, "spins": "parallel", "J_meV": 3.3}, {"pair": "Os–Os", "distance_Å": 17.97, "neighbours": 2.67, "spins": "opposed", "J_meV": -0.1}]}, "structure": {"cell": {"a": 7.187, "c": 18.633}, "sites": [["Tl", "6c", 0, 0, 0.3495], ["U", "3a", 0, 0, 0], ["Os", "9d", 0.5, 0, 0.5], ["O", "18h", 0.1241, 0.8759, 0.1785], ["O", "18h", 0.1392, 0.8608, 0.9374]], "relaxed_in": "r²SCAN", "starting_structure": "a calculated one from the Alexandria database"}, "ground_state": {"method": "r²SCAN", "program": "dft", "energy_above_hull_meV_per_atom": 33, "magnetic_order": "ferrimagnetic", "kind_of_order_is_decided_in_this_method": false}, "notes_on_the_results": {"notes": ["An oxide or a halide without a gap is often a false metal, whose couplings can be far from the real crystal's.", "In this calculation it is a metal.", "All of one atom's couplings add up to: Os +76.0 meV. In such a sum each counts as positive where it favours this order. The model fades them out between 12 and 24 Å, and each sum is of the faded ones, though the chief couplings are given whole. Pairs that the crystal's symmetry relates have different couplings in this order, which no Heisenberg model on a rigid lattice would give. One cause may be that the order strains the cell, so that the pairs' lengths differ from those listed by up to 0.02 Å. The couplings are therefore averaged, and then add up to: Os +65.8 meV. In the model, parallel spins lie 105 meV per spin above this order, with the structure held.", "Cooled in UppASD, the model ends in a spiral or canted state, 13 meV per spin below this order. That gain is 28.5% of the cooled state's energy. In that state the Os–Os pairs at 3.59 Å that are parallel in this order have a mean cosine of −0.50, and the Os–Os pairs at 3.59 Å that are opposed in this order have a mean cosine of −0.50. That is for the averaged couplings. With those that were calculated, a small turn lowers this order's energy markedly, so a canted state or another order may lie lower.", "In a classical Monte Carlo (UppASD) the cooled state orders at 156 K, against 356 K in mean field. Since that state isn't the collinear order that was calculated, neither of its temperatures is given as a value. Couplings from small turns may not hold so far from the calculated order, so they suggest only that turning some spins would lower it. Pairs with the small moments of Os carry 93% of the couplings. Such moments change their size as they turn, which the model leaves out, so the temperatures are rough. In a ferrimagnet the Curie–Weiss temperature describes only the susceptibility far above the transition, and says little about the transition itself.", "The response is on a k-mesh of 336 points, with a smearing of 0.1 eV.", "A metal's distant couplings converge slowly. In our test on 142 metals of up to 16 atoms, by the force theorem, a k-mesh 1.5 times as fine, with the couplings faded out by 36 Å, changed the mean-field temperature by a median 1%. It changed those stiffnesses and magnon speeds that we would give as values by a median 3%, and one in ten by over 14%, and it reversed the order's stability against small turns in 9 of the metals.", "The remaining notes are on the crystal's structure and ground state.", "The magnetic order is undecided, since the lowest states are too close to rank with confidence.", "In its magnetic order, a distortion strains the crystal by up to 0.3% and shifts atoms by up to 0.03 Å, which is averaged out in the structure that is given."]}, "run_times": {"this_property": ["r²SCAN single point (18 atoms, 48 k-points, spin-polarised, light settings): 28 s on 4 vCPUs (Intel Xeon).", "r²SCAN single point with exchange couplings (18 atoms, 336 k-points, spin-polarised): 10 min on 16 vCPUs (Intel Xeon).", "UppASD, classical Heisenberg Monte Carlo temperature scan with the model's ground state (3 spins and 930 couplings per cell, supercells of some thousands of spins): 6.3 min on 2 vCPUs (AMD EPYC).", "Together these used 3.0 vCPU-hours."]}}